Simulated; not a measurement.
{"reaction": "YCl2(OSiMe3) → YCl2 + OSiMe3", "what": "Loss of OSiMe3 from dichloro(trimethylsiloxo)yttrium as a radical, in the gas", "ligands": {"OSiMe3": "trimethylsiloxo"}, "about": "Each species is calculated as one uncharged molecule in vacuum, in its lowest form found, whatever its form in a real solid, liquid or vapour. Molecules are chosen to fill series, and some have never been made.", "series": ["Loss of OSiMe3 from MCl2(OSiMe3) as a radical, in the gas", "Loss of X from YCl2X as a radical, in the gas", "Loss of OSiMe3 from Y(OSiMe3)Z2 as a radical, in the gas"], "method": {"program": "The DFT code, in Gaussian basis sets, with all electrons and scalar relativity (X2C).", "structures": "Shapes, conformers and spins were searched with the learned potential OrbMol-v2. The lowest few of each spin were then relaxed in PBE0-D3(BJ), which also gave the harmonic vibrations. That used x2c-TZVPPall on C and H, and the energies' basis on other atoms.", "energies": "Single points on those structures, each with a search for lower electronic states, in x2c-TZVPPall (quadruple zeta from K on) with added diffuse functions, and with no counterpoise correction. Open shells are unrestricted, and so is a singlet where that lowers it. Each species has the spin that is lowest in ωB97M-V, which is the main method. ωB97M(2) is a double hybrid. Its second-order term can fail badly for a partly filled d shell, above all in the first row.", "CCSD(T)": "On restricted Hartree–Fock orbitals, in x2c-TZVPPall, plus MP2's change on going to x2c-QZVPPall with added diffuse functions. Hf to Hg instead have cc-pwCVTZ-PP and cc-pwCVQZ-PP, with core potentials. The valence is correlated, with any shells just under it, and the rest is frozen. It isn't extrapolated to a complete basis.", "thermal_terms": "An ideal gas at 1 bar, of rigid rotors with PBE0-D3(BJ)'s unscaled harmonic vibrations. The entropy of modes under about 100 cm⁻¹ is damped by Grimme's formula. Only one conformer counts, so entropies and free energies of floppy molecules are rough. All the methods share these terms, and the spin–orbit shift.", "charges_and_bond_orders": "Intrinsic charges and spin populations come from the DFT code's own form of intrinsic atomic orbitals, and bond orders are Wiberg–Mayer indices in similar orbitals.", "spin_orbit_coupling": "Its shift is that of self-consistent two-component PBE0, in a triple-zeta basis with spin–orbit core potentials on heavy atoms. A light degenerate radical has its first-order lowering instead, and a free F, Cl or Br atom has its hydride's shift plus that lowering (an atom's from the DFT code's built-in PBE atom)."}, "check_against_measurements": "This reaction counts as unchecked, as the check had too few cases like it. On 30 measured transition metals' bond enthalpies (nearly all to F, Cl or methyl, and none of them to Zr or Hf), ωB97M-V is off by a mean of 18 kJ/mol (4.8%), and passes the marks that were set beforehand.", "check_of_the_search": "Of 139 random reactions that were searched again, with 2.5 times the effort and other random starts, 0 of 263 species and 2 of 32 saddles came out over 4 kJ/mol lower. The largest fall in a barrier was 41 kJ/mol (13%). The reaction enthalpies moved by a mean of 0.1 kJ/mol (0.04%). That leaves out 1 whose repeat hadn't ended.", "products_less_reactants": {"enthalpy_at_298_K_kJ_per_mol": {"ωB97M-V": 564.7, "PBE0-D3(BJ)": 543.7, "r²SCAN-D4": 542.0, "ωB97M(2)": 560.8, "CCSD(T)": 571.5}, "agreement": "The 5 values agree on its sign. They span 29 kJ/mol, or 5% of ωB97M-V's.", "its_parts_kJ_per_mol": {"ωB97M-V electronic energy": 572.3, "spin–orbit shift": -0.7, "PBE0-D3(BJ) zero-point energy": -6.3, "heating to 298 K": -0.7}, "PBE0-D3(BJ)_entropy_at_298_K_J_per_mol_K": 166, "ωB97M-V_Gibbs_energy_at_1_bar_kJ_per_mol": {"298 K": 515, "500 K": 478, "700 K": 441}, "D3(BJ)_dispersion's_part_of_PBE0's_value_kJ_per_mol": 7.5}, "the_broken_bond_in_PBE0-D3(BJ)": {"ligand": "OSiMe3", "distances_Å": {"Y–O": 1.986}, "bond_order": 0.99, "relaxed_force_constant_N_per_m": 324, "ligand's_intrinsic_charge_e": -0.41, "ligand's_Bader_charge_e": -0.69, "electronic_energy_to_part_the_unrelaxed_fragments_kJ_per_mol": 557, "their_relaxation_afterwards_kJ_per_mol": {"the rest": -3, "the ligand": -4}}, "ceilings_on_the_rate": {"method": "A rough ceiling, as no path was searched: the equilibrium constant, times the rate at which the two products would rejoin if every collision of hard spheres 5 Å across did so, and at most kT/h. A barrier to rejoining, a change of spin or the need to line up makes the real rate lower, perhaps by powers of ten. It's the forward rate alone, in the high-pressure limit, so a small molecule at a reactor's pressure can be far slower, and a surface far faster. The rates aren't checked against measurements, and an error of 10 kJ/mol changes one 8-fold at 300 °C. The methods share their entropies, whose error can be tenfold too, and isn't in the spread.", "200 °C": {"log10_of_the_rate_per_s": {"ωB97M-V": -43.6, "PBE0-D3(BJ)": -41.3, "r²SCAN-D4": -41.1, "ωB97M(2)": -43.2, "CCSD(T)": -44.4}, "spread_across_methods_in_powers_of_ten": 3.2, "in_ωB97M-V": {"set_by": "the products' parting", "ΔH_kJ_per_mol": 563, "log10_of_the_prefactor_of_exp(−ΔH/RT)_per_s": 18.5}}, "300 °C": {"log10_of_the_rate_per_s": {"ωB97M-V": -32.7, "PBE0-D3(BJ)": -30.8, "r²SCAN-D4": -30.6, "ωB97M(2)": -32.3, "CCSD(T)": -33.3}, "spread_across_methods_in_powers_of_ten": 2.7, "in_ωB97M-V": {"set_by": "the products' parting", "ΔH_kJ_per_mol": 561, "log10_of_the_prefactor_of_exp(−ΔH/RT)_per_s": 18.5}}, "400 °C": {"log10_of_the_rate_per_s": {"ωB97M-V": -25.0, "PBE0-D3(BJ)": -23.4, "r²SCAN-D4": -23.2, "ωB97M(2)": -24.7, "CCSD(T)": -25.5}, "spread_across_methods_in_powers_of_ten": 2.3, "in_ωB97M-V": {"set_by": "the products' parting", "ΔH_kJ_per_mol": 560, "log10_of_the_prefactor_of_exp(−ΔH/RT)_per_s": 18.4}}}, "species": [{"species": "YCl2(OSiMe3)", "name": "dichloro(trimethylsiloxo)yttrium", "formula": "C3H9Cl2OSiY", "spin": "singlet", "starts_relaxed": {"by the learned potential": 32, "by DFT, until clearly higher": 2}, "in_PBE0-D3(BJ)": {"bonds_to_the_centre": [{"ligand": "Cl", "count": 2, "distances_Å": {"Y–Cl": 2.462}, "bond_order": 0.87, "relaxed_force_constant_N_per_m": 177, "ligand's_intrinsic_charge_e": -0.48}, {"ligand": "OSiMe3", "count": 1, "distances_Å": {"Y–O": 1.986}, "bond_order": 0.99, "relaxed_force_constant_N_per_m": 324, "ligand's_intrinsic_charge_e": -0.41}], "angles_degrees": {"Cl–Y–Cl": [124], "Cl–Y–O": [118]}, "centre's_charge_e": {"intrinsic": 1.38, "Bader": 2.2}, "dipole_moment_D": 2.76, "highest_filled_level_eV": -8.22, "orbital_gap_eV": 5.87, "zero_point_energy_kJ_per_mol": 306.4, "entropy_at_298_K_J_per_mol_K": 511, "strongest_harmonic_infrared_bands_[cm⁻¹,km/mol]": [[374, 149], [859, 247], [972, 973], [1275, 126], [3129, 64]], "atoms_Å": "Y 0.000 0.000 0.000; Cl -0.148 2.374 0.636; Cl 1.779 -1.533 0.743; C -2.815 -3.112 -1.887; Si -2.545 -1.300 -2.250; C -4.128 -0.344 -1.995; C -1.927 -1.075 -3.999; O -1.398 -0.719 -1.214; H -1.889 -3.678 -2.008; H -3.561 -3.540 -2.561; H -3.168 -3.260 -0.864; H -4.911 -0.692 -2.672; H -4.497 -0.459 -0.973; H -3.975 0.722 -2.178; H -1.750 -0.020 -4.221; H -2.655 -1.449 -4.723; H -0.992 -1.617 -4.158"}}, {"species": "YCl2", "name": "yttrium dichloride", "formula": "Cl2Y", "spin": "doublet", "⟨S²⟩_in_ωB97M-V": 0.75, "starts_relaxed": {"by the learned potential": 8, "by DFT, until clearly higher": 3}, "in_PBE0-D3(BJ)": {"bonds_to_the_centre": [{"ligand": "Cl", "count": 2, "distances_Å": {"Y–Cl": 2.416}, "bond_order": 1.0, "relaxed_force_constant_N_per_m": 193, "ligand's_intrinsic_charge_e": -0.42}], "angles_degrees": {"Cl–Y–Cl": [125]}, "centre's_charge_e": {"intrinsic": 0.84, "Bader": 1.48}, "centre's_intrinsic_spin_population": 1.0, "dipole_moment_D": 3.05, "highest_filled_level_eV": -5.04, "orbital_gap_eV": 2.55, "zero_point_energy_kJ_per_mol": 4.7, "entropy_at_298_K_J_per_mol_K": 309, "strongest_harmonic_infrared_bands_[cm⁻¹,km/mol]": [[350, 23], [376, 106]], "atoms_Å": "Y 0.000 0.000 0.000; Cl 2.415 -0.073 0.029; Cl -1.364 0.538 -1.920"}}, {"species": "OSiMe3", "name": "trimethylsiloxyl radical", "formula": "C3H9OSi", "smiles": "C[Si](C)(C)[O]", "spin": "doublet", "⟨S²⟩_in_ωB97M-V": 0.754}], "run_times": ["search over shapes, conformers and spins, with the learned potential OrbMol-v2, 3 runs (3 to 17 atoms): 12 to 60 s each on 4 vCPUs (AMD EPYC).", "PBE0-D3(BJ) relaxations and vibrations, in the DFT code (17 atoms): 371 s on 8 vCPUs (AMD EPYC).", "single points in four functionals, with PBE0's charges and bond orders, in the DFT code (17 atoms): 409 s on 8 vCPUs (Intel Xeon).", "PBE0-D3(BJ) relaxations and vibrations, in the DFT code, 2 runs (3 to 14 atoms): 65 to 136 s each on 4 vCPUs (AMD EPYC).", "single points in four functionals, with PBE0's charges and bond orders, in the DFT code, 2 runs (3 to 14 atoms): 52 to 90 s each on 4 vCPUs (AMD EPYC).", "PBE0 single points without and with spin–orbit coupling, in the DFT code (17 atoms): 25 s on 8 vCPUs (AMD EPYC).", "CCSD(T) in a triple-zeta basis, and MP2 in a quadruple-zeta one, in the DFT code (17 atoms): 279 s on 32 vCPUs (AMD EPYC).", "PBE0 single points without and with spin–orbit coupling, in the DFT code, 2 runs (3 to 14 atoms): 21 to 49 s each on 4 vCPUs (AMD EPYC).", "CCSD(T) in a triple-zeta basis, and MP2 in a quadruple-zeta one, in the DFT code (3 atoms): 43 s on 8 vCPUs (AMD EPYC).", "CCSD(T) in a triple-zeta basis, and MP2 in a quadruple-zeta one, in the DFT code (14 atoms): 172 s on 16 vCPUs (AMD EPYC).", "PBE0-D3(BJ) single points of the two unrelaxed fragments, in the DFT code (14 atoms): 29 s on 4 vCPUs (AMD EPYC)."]}